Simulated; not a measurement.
{"series": "Core levels after a step on α-cristobalite SiO₂(101) with 4.9 single silanols per nm²: first a precursor of Si binds at O–H and loses NMe₂ as HNMe₂; and in this step O₃ enters a C–H bond of the grafted group's NMe₂", "what_changes": "the rest of the precursor", "about": "These values are gathered from the members' own records, and the series may have further members that aren't given here. A pair of members is compared in the methods that have both. The methods disagree on it if two put it in opposite orders, each by more than any stated margin, and it's otherwise too close to tell if one is within that margin. Signs are counted likewise. A percentage is null where the mean size is within the margin. Agreement between methods doesn't show that they're right.", "quantities": [{"quantity": "Si 2p3/2 binding energy from the clean face's vacuum level, in eV", "methods_and_checks": ["Plane-wave PAW DFT in VASP 6.6.1, as the difference of total energies with and without a core hole, corrected on a surface for the hole's periodic images. Each functional takes the same structure, which r²SCAN+rVV10 in our DFT code relaxed, mostly from a learned potential's proposal. Each element's binding energies are tied to one measured line, so the functionals' agreement on their size shows little, and it's their changes between members that test them. The runs have a frozen core, and on our test molecules r²SCAN's 2p shifts of Al, Si, P and S were on average 6 to 7% larger than all-electron PySCF's, by up to 0.6 eV, and some metals' were off by as large a share or more. A small shift whose initial- and final-state parts nearly cancel can be off by a larger one. A member with unlike atoms of an element gives the sort that its note names. Unless the quantity names an element, that atom can be of another element from one member to the next, as the one that binds comes first. Outside metals each face has its own zero, its vacuum level, so a change of binding energy between faces includes that of their potentials, and spectra wouldn't show it as it stands. Members can differ in their site and coverage, and their own records have the known errors."], "members": [{"member": "SiH(NMe₂)₃", "note": "2p3/2 of Si in C4H13N2O3Si, bonded to H and 2 N, and to O of the surface; its sort is unchecked against measurements", "r²SCAN": 107.45, "HSE06": 107.5, "PBEsol": 107.32}, {"member": "SiMe₂(NMe₂)₂", "note": "2p3/2 of Si in C4H12NO3Si, bonded to N and 2 C, and to O of the surface; its sort is unchecked against measurements", "r²SCAN": 107.14, "HSE06": 107.18, "PBEsol": 107.05}], "agreement": {"margin": 0.1, "all methods": {"on_each_member's_sign": {"agree": 2, "disagree": 0}, "on_each_pair's_order": {"agree": 1, "disagree": 0}}, "HSE06 against r²SCAN": {"on_each_member's_sign": {"agree": 2, "disagree": 0}, "on_each_pair's_order": {"agree": 1, "disagree": 0}, "mean_difference": 0.045, "mean_absolute_difference_as_percent_of_the_mean_size": 0.0, "mean_absolute_difference_in_changes_between_members_as_percent_of_their_mean_size": 3.2}, "PBEsol against r²SCAN": {"on_each_member's_sign": {"agree": 2, "disagree": 0}, "on_each_pair's_order": {"agree": 1, "disagree": 0}, "mean_difference": -0.11, "mean_absolute_difference_as_percent_of_the_mean_size": 0.1, "mean_absolute_difference_in_changes_between_members_as_percent_of_their_mean_size": 12.9}}}, {"quantity": "O 1s binding energy from the clean face's vacuum level, in eV", "methods_and_checks": ["Plane-wave PAW DFT in VASP 6.6.1, as the difference of total energies with and without a core hole, corrected on a surface for the hole's periodic images. Each functional takes the same structure, which r²SCAN+rVV10 in our DFT code relaxed, mostly from a learned potential's proposal. Each element's binding energies are tied to one measured line, so the functionals' agreement on their size shows little, and it's their changes between members that test them. The runs have a frozen core, and on our test molecules r²SCAN's 2p shifts of Al, Si, P and S were on average 6 to 7% larger than all-electron PySCF's, by up to 0.6 eV, and some metals' were off by as large a share or more. A small shift whose initial- and final-state parts nearly cancel can be off by a larger one. A member with unlike atoms of an element gives the sort that its note names. Unless the quantity names an element, that atom can be of another element from one member to the next, as the one that binds comes first. Outside metals each face has its own zero, its vacuum level, so a change of binding energy between faces includes that of their potentials, and spectra wouldn't show it as it stands. Members can differ in their site and coverage, and their own records have the known errors."], "members": [{"member": "SiH(NMe₂)₃", "note": "1s of O in C4H13N2O3Si, bonded to H and O; its own record has a doubt; its sort is unchecked against measurements. Its energy was slow to settle, probably as electrons drifted into a level that the hole pulls down, so every functional's value may include some or all of that transfer.", "r²SCAN": 539.39, "HSE06": 539.58, "PBEsol": 539.32}, {"member": "SiMe₂(NMe₂)₂", "note": "1s of O in C4H12NO3Si, bonded to H and O; its own record has a doubt; its sort is unchecked against measurements. Its energy was slow to settle, probably as electrons drifted into a level that the hole pulls down, so every functional's value may include some or all of that transfer.", "r²SCAN": 539.63, "HSE06": 539.75, "PBEsol": 539.61}], "agreement": {"margin": 0.1, "all methods": {"on_each_member's_sign": {"agree": 2, "disagree": 0}, "on_each_pair's_order": {"agree": 1, "disagree": 0}}, "HSE06 against r²SCAN": {"on_each_member's_sign": {"agree": 2, "disagree": 0}, "on_each_pair's_order": {"agree": 1, "disagree": 0}, "mean_difference": 0.155, "mean_absolute_difference_as_percent_of_the_mean_size": 0.0, "mean_absolute_difference_in_changes_between_members_as_percent_of_their_mean_size": 29.2}, "PBEsol against r²SCAN": {"on_each_member's_sign": {"agree": 2, "disagree": 0}, "on_each_pair's_order": {"agree": 1, "disagree": 0}, "mean_difference": -0.045, "mean_absolute_difference_as_percent_of_the_mean_size": 0.0, "mean_absolute_difference_in_changes_between_members_as_percent_of_their_mean_size": 20.8}}}, {"quantity": "N 1s binding energy from the clean face's vacuum level, in eV", "methods_and_checks": ["Plane-wave PAW DFT in VASP 6.6.1, as the difference of total energies with and without a core hole, corrected on a surface for the hole's periodic images. Each functional takes the same structure, which r²SCAN+rVV10 in our DFT code relaxed, mostly from a learned potential's proposal. Each element's binding energies are tied to one measured line, so the functionals' agreement on their size shows little, and it's their changes between members that test them. The runs have a frozen core, and on our test molecules r²SCAN's 2p shifts of Al, Si, P and S were on average 6 to 7% larger than all-electron PySCF's, by up to 0.6 eV, and some metals' were off by as large a share or more. A small shift whose initial- and final-state parts nearly cancel can be off by a larger one. A member with unlike atoms of an element gives the sort that its note names. Unless the quantity names an element, that atom can be of another element from one member to the next, as the one that binds comes first. Outside metals each face has its own zero, its vacuum level, so a change of binding energy between faces includes that of their potentials, and spectra wouldn't show it as it stands. Members can differ in their site and coverage, and their own records have the known errors."], "members": [{"member": "SiH(NMe₂)₃", "note": "1s of N in C4H13N2O3Si, bonded to 2 C and Si; its sort is unchecked against measurements", "r²SCAN": 404.62, "HSE06": 404.65, "PBEsol": 404.73}, {"member": "SiMe₂(NMe₂)₂", "note": "1s of N in C4H12NO3Si, bonded to 2 C and Si; its sort is unchecked against measurements", "r²SCAN": 404.74, "HSE06": 404.82, "PBEsol": 404.87}], "agreement": {"margin": 0.1, "all methods": {"on_each_member's_sign": {"agree": 2, "disagree": 0}, "on_each_pair's_order": {"agree": 1, "disagree": 0}}, "HSE06 against r²SCAN": {"on_each_member's_sign": {"agree": 2, "disagree": 0}, "on_each_pair's_order": {"agree": 1, "disagree": 0}, "mean_difference": 0.055, "mean_absolute_difference_as_percent_of_the_mean_size": 0.0, "mean_absolute_difference_in_changes_between_members_as_percent_of_their_mean_size": 41.7}, "PBEsol against r²SCAN": {"on_each_member's_sign": {"agree": 2, "disagree": 0}, "on_each_pair's_order": {"agree": 1, "disagree": 0}, "mean_difference": 0.12, "mean_absolute_difference_as_percent_of_the_mean_size": 0.0, "mean_absolute_difference_in_changes_between_members_as_percent_of_their_mean_size": 16.7}}}, {"quantity": "C 1s binding energy from the clean face's vacuum level, in eV", "methods_and_checks": ["Plane-wave PAW DFT in VASP 6.6.1, as the difference of total energies with and without a core hole, corrected on a surface for the hole's periodic images. Each functional takes the same structure, which r²SCAN+rVV10 in our DFT code relaxed, mostly from a learned potential's proposal. Each element's binding energies are tied to one measured line, so the functionals' agreement on their size shows little, and it's their changes between members that test them. The runs have a frozen core, and on our test molecules r²SCAN's 2p shifts of Al, Si, P and S were on average 6 to 7% larger than all-electron PySCF's, by up to 0.6 eV, and some metals' were off by as large a share or more. A small shift whose initial- and final-state parts nearly cancel can be off by a larger one. A member with unlike atoms of an element gives the sort that its note names. Unless the quantity names an element, that atom can be of another element from one member to the next, as the one that binds comes first. Outside metals each face has its own zero, its vacuum level, so a change of binding energy between faces includes that of their potentials, and spectra wouldn't show it as it stands. Members can differ in their site and coverage, and their own records have the known errors."], "members": [{"member": "SiH(NMe₂)₃", "note": "1s of C in C4H13N2O3Si, bonded to 3 H and N; its sort is unchecked against measurements", "r²SCAN": 291.39, "HSE06": 291.42, "PBEsol": 291.34}, {"member": "SiMe₂(NMe₂)₂", "note": "1s of C in C4H12NO3Si, bonded to 3 H and N; its sort is unchecked against measurements", "r²SCAN": 291.52, "HSE06": 291.56, "PBEsol": 291.46}], "agreement": {"margin": 0.1, "all methods": {"on_each_member's_sign": {"agree": 2, "disagree": 0}, "on_each_pair's_order": {"agree": 1, "disagree": 0}}, "HSE06 against r²SCAN": {"on_each_member's_sign": {"agree": 2, "disagree": 0}, "on_each_pair's_order": {"agree": 1, "disagree": 0}, "mean_difference": 0.035, "mean_absolute_difference_as_percent_of_the_mean_size": 0.0, "mean_absolute_difference_in_changes_between_members_as_percent_of_their_mean_size": 7.7}, "PBEsol against r²SCAN": {"on_each_member's_sign": {"agree": 2, "disagree": 0}, "on_each_pair's_order": {"agree": 1, "disagree": 0}, "mean_difference": -0.055, "mean_absolute_difference_as_percent_of_the_mean_size": 0.0, "mean_absolute_difference_in_changes_between_members_as_percent_of_their_mean_size": 7.7}}}, {"quantity": "shift from the substrate's own line, of a surface atom that the species has changed, in eV", "methods_and_checks": ["Plane-wave PAW DFT in VASP 6.6.1, as the difference of total energies with and without a core hole, corrected on a surface for the hole's periodic images. Each functional takes the same structure, which r²SCAN+rVV10 in our DFT code relaxed, mostly from a learned potential's proposal. Each element's binding energies are tied to one measured line, so the functionals' agreement on their size shows little, and it's their changes between members that test them. The runs have a frozen core, and on our test molecules r²SCAN's 2p shifts of Al, Si, P and S were on average 6 to 7% larger than all-electron PySCF's, by up to 0.6 eV, and some metals' were off by as large a share or more. A small shift whose initial- and final-state parts nearly cancel can be off by a larger one. A member with unlike atoms of an element gives the sort that its note names. Unless the quantity names an element, that atom can be of another element from one member to the next, as the one that binds comes first. Outside metals each face has its own zero, its vacuum level, so a change of binding energy between faces includes that of their potentials, and spectra wouldn't show it as it stands. Members can differ in their site and coverage, and their own records have the known errors."], "members": [{"member": "SiH(NMe₂)₃", "note": "1s of surface O bonded to Si, and to Si of the species; its sort is unchecked against measurements", "r²SCAN": -0.2, "HSE06": -0.22, "PBEsol": -0.17}, {"member": "SiMe₂(NMe₂)₂", "note": "1s of surface O bonded to Si, and to Si of the species; its sort is unchecked against measurements", "r²SCAN": -0.18, "HSE06": -0.2, "PBEsol": -0.15}], "agreement": {"margin": 0.1, "all methods": {"on_each_member's_sign": {"agree": 2, "disagree": 0}, "on_each_pair's_order": {"agree": 0, "disagree": 0, "too_close_to_tell": 1}}, "HSE06 against r²SCAN": {"on_each_member's_sign": {"agree": 2, "disagree": 0}, "on_each_pair's_order": {"agree": 0, "disagree": 0, "too_close_to_tell": 1}, "mean_difference": -0.02, "mean_absolute_difference_as_percent_of_the_mean_size": 10.5, "mean_absolute_difference_in_changes_between_members_as_percent_of_their_mean_size": null}, "PBEsol against r²SCAN": {"on_each_member's_sign": {"agree": 2, "disagree": 0}, "on_each_pair's_order": {"agree": 0, "disagree": 0, "too_close_to_tell": 1}, "mean_difference": 0.03, "mean_absolute_difference_as_percent_of_the_mean_size": 15.8, "mean_absolute_difference_in_changes_between_members_as_percent_of_their_mean_size": null}}}]}